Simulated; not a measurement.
{"formula": "Y2Pd3AlSi4", "space_group": "P-4m2", "property": "plasma frequency and Fermi velocity", "method": {"name": "r²SCAN", "program": "The DFT code and BoltzTraP2 26.3.1", "known_error": "In our tests on 28 metals, its plasma frequencies missed the measured ones by 13% in the median and were mostly too high, most of all in the magnets Fe and FeSn, at 1.7 and 2.6 times the measured."}, "notes": ["BoltzTraP2 interpolated the bands from 288 irreducible k-points. The sums over the Fermi surface are at 300 K, without spin–orbit coupling. The plasma frequency is Drude's, unscreened. All electrons are taken to have one mean free path λ, which isn't calculated. Correlations that make electrons heavier are left out."], "structure": {"cell": {"a": 3.979, "c": 10.816}, "sites": [["Y", "2g", 0, 0.5, 0.2476], ["Pd", "1a", 0, 0, 0], ["Pd", "2g", 0, 0.5, 0.6326], ["Al", "1b", 0.5, 0.5, 0], ["Si", "1c", 0.5, 0.5, 0.5], ["Si", "1d", 0, 0, 0.5], ["Si", "2g", 0, 0.5, 0.8545]], "relaxed_in": "r²SCAN", "starting_structure": "a calculated one from the Alexandria database"}, "values": {"plasma_frequency_eV": 4.13, "rms_fermi_velocity_1e5_m_per_s": 6.33, "resistivity_times_mean_free_path_1e-16_ohm_m2": 20.1, "lowest_plasma_frequency_eV": 2.61, "highest_plasma_frequency_eV": 4.72, "resistivity_times_mean_free_path_along_best_axis_1e-16_ohm_m2": 16.2, "resistivity_times_mean_free_path_along_worst_axis_1e-16_ohm_m2": 37.9}, "ground_state": {"method": "r²SCAN", "program": "dft", "energy_above_hull_meV_per_atom": 44, "magnetic_order": "none"}, "notes_on_the_results": {"notes": ["The plasma frequency is 4.72 eV in the ab plane and 2.61 along c, with a root mean square of 4.13. On their own k-mesh, these sums have 0.28 states per eV and atom at the Fermi level.", "The resistivity times λ is 16.2 × 10⁻¹⁶ Ω m² in the ab plane and 37.9 along c, with a harmonic mean of 20.1."]}, "run_times": {"this_property": ["r²SCAN single point with band energies (10 atoms, 256 k-points, bands at 50 k-points): 16 s on 4 vCPUs (AMD EPYC).", "r²SCAN single point with band energies, 4 runs (10 atoms, 256 k-points): from 9 s (bands at 126 k-points) to 20 s (bands at 320 k-points) on 16 vCPUs (AMD EPYC), summing to 59 s.", "BoltzTraP2, band interpolation and Boltzmann transport, 3 runs (10 atoms, 5 bands): from 4 s (50 irreducible k-points) to 6 s (288 irreducible k-points) on 4 vCPUs (AMD EPYC), summing to 16 s.", "Together these used 18 vCPU-minutes."]}}